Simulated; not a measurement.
{"formula": "YCo4Si", "space_group": "Cmmm", "property": "magnetocrystalline anisotropy and orbital moments", "method": {"name": "r²SCAN with spin–orbit coupling, in the projected form, by second variation, summed by tetrahedra, without the spins' canting", "program": "dft", "known_error": "On 20 ferromagnetic metals in our tests, given their measured structures and orders, it had the measured easy direction for 16 and the anisotropy constant within a factor of two for 10, but another order can reverse its sign. r²SCAN has no unique form for spins that can tilt. On 60 random magnets with small cells, in the DFT code but with smearing, older PAW data and coarser k-meshes, the spin–orbit part in its multicollinear form, which we trust less, differed from the projected form's by a median of 21%, and had the other sign for 6."}, "notes": ["The anisotropy is for 0 K, and includes the dipolar energy. We haven't tested the orbital moments against measurements.", "The remaining notes are on the crystal's structure and ground state.", "r²SCAN puts the magnetic metals Cr, Fe and Co too low in energy beside many of their compounds, so one that has been made can seem unstable, most of all where that element is among its competing phases.", "r²SCAN can give a metal moments that are too large, or that the real one lacks, and can choose the wrong order."], "caution": "Some of these results are doubtful; see the notes after them.", "values": {"anisotropy_constant_MJ_per_m3": 0.085, "anisotropy_energy_meV_per_magnetic_atom": 0.011, "easy_axis": "a", "hard_axis": "b", "direction_is_clear_of_the_k_point_error": true, "orbital_moments_μB": {"spins along a": {"Co1": 0.085, "Co2": 0.073}, "spins along c": {"Co1": 0.084, "Co2": 0.087}}}, "structure": {"cell": {"a": 4.906, "b": 8.649, "c": 3.942}, "sites": [["Y", "2a", 0, 0, 0], ["Co", "4f", 0.25, 0.25, 0.5], ["Co", "4i", 0, 0.3222, 0], ["Si", "2c", 0.5, 0, 0.5]], "relaxed_in": "r²SCAN", "starting_structure": "a guess, made by putting other elements into another crystal's structure, and relaxing or resizing it with learned potentials"}, "ground_state": {"method": "r²SCAN", "program": "dft", "energy_above_hull_meV_per_atom": 83, "magnetic_order": "antiferromagnetic"}, "notes_on_the_results": {"notes": ["In the calculated order, spins are parallel out to 2.75 Å, and opposed in all of the Co2–Co2 pairs at 3.08 Å and in none of the Co1–Co1 pairs at 3.94 Å. An element's sites are numbered as they come in the structure. The real crystal's pattern can be another.", "Spin–orbit coupling is added to the collinear state by second variation. In r²SCAN the spin moments within atomic spheres are Co1 ±1.85, Co2 ±1.75 μB.", "The easiest direction is a. Spins along c cost 0.0111 meV per magnetic atom more, and along b, the hardest, 0.3075. The barrier between the first two is K = 0.085 MJ/m³, to within about 0.034 from the k-points and how they are summed.", "In meV per magnetic atom, the energy along c less that along a is made of +0.0120 from spin–orbit coupling in second variation with smearing, +0.0036 from removing the smearing and −0.0045 from the dipolar fields between the atoms (without a sample's shape). Half the change in each element's spin–orbit energy is Y −0.0311, Co +0.0473, Si −0.0014. That splits what two elements cause together equally between them, and would add up to the first part if second order were exact.", "Orbital moments are means over a site's atoms, projected on orthogonalised (Löwdin) atomic orbitals, in second variation, and positive where parallel to the atom's spin.", "The elements' parts nearly cancel, so second variation may be far off a self-consistent result.", "The dipolar part is summed over the spin density of the run without spin–orbit coupling. It leaves out each atom's field on itself, taking an atom to be all the points that lie nearest to it. With touching spheres as the atoms, it would be −0.0050 meV per magnetic atom, in place of −0.0045.", "In its projected form, r²SCAN sees the spin density only along the direction that is being tested, so a tilt of the spins away from that direction has no exchange field. Symmetry lets the spins cant when they lie along some of these directions. The projected form leaves out the energy of that canting, which can exceed the whole anisotropy, and reverse its sign.", "The finest k-mesh has 2,048 points. The directions' energies are summed on it by tetrahedra, which have no smearing but converge more slowly with the k-mesh. The density, the spin and orbital moments and the elements' shares have a Gaussian smearing of 0.1 eV. The PAW data and the cutoff, of 561 eV, are the defaults of the DFT code.", "The remaining notes are on the crystal's structure and ground state.", "Against the structure on which the magnetic orders were first compared, the lowest one's relaxation shifts atoms by up to 0.14 Å."]}, "run_times": {"this_property": ["r²SCAN single point (12 atoms, 256 k-points, spin-polarised): 26 s on 8 vCPUs (Intel Xeon).", "NumPy and SciPy, dipolar sum over the spin density: 4 s on 8 vCPUs (Intel Xeon).", "r²SCAN single point with force-theorem magnetic anisotropy, continued from the converged state (12 atoms, 256 k-points, 2,048-point k-mesh for the non-self-consistent bands, spin-polarised): 3.3 min on 8 vCPUs (Intel Xeon).", "Together these used 30 vCPU-minutes."]}}